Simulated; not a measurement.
{"formula": "CaIn2O4", "space_group": "Cmcm", "property": "lattice thermal conductivity", "of": {"temperature_K": 600}, "method": {"name": "the phonons' Boltzmann equation with three-phonon, four-phonon and isotope scattering, and wave-like tunnelling between branches, on forces from r²SCAN", "program": "The DFT code, phono3py 4.13 and FourPhonon 1.3, with our own scripts for the force constants", "known_error": "In our test of r²SCAN near 300 K on 7 crystals with such strongly damped phonons, it was typically a factor of 1.4 from the measured value, and mostly too low."}, "notes": ["The crystal is taken as perfectly ordered, and any mixing of its elements on one kind of site, as in a solid solution, would usually lower the conductivity, and greatly if their masses differ widely.", "The conductivity is a mean over directions, for the perfect lattice as it is at 0 K, whether or not that survives to this temperature.", "The force constants were fitted to the forces in 100 randomly displaced supercells, with Born charges found by perturbation theory with r²SCAN.", "The strongest bonds set the cubic forces' share, which says little of a loosely held atom.", "The carriers' medians are weighted by the heat that each mode carries, and that of the free path needn't be the product of the other two. These medians follow whichever modes still carry the heat, so more scattering can raise them.", "Branches are counted from the lowest at each wavevector.", "The phonons' mesh has 650 wavevectors, and a listed mode's share of the heat is that of all its equivalent wavevectors together. The modes nearest Γ also stand for the longer waves that the mesh misses, so their shares, and those of the lowest frequencies, depend on the mesh. The four-phonon rates are sampled at random, so the lifetime and share of a mode that is scattered mostly that way can be far off.", "Tunnelling between branches is in the conductivity, and is left out of the shares of the heat and of the medians.", "Wavevectors q are in the reciprocal axes of the conventional cell.", "The remaining notes are on the crystal's structure and ground state.", "The gap of an oxide of Zn, Cd, In or tetravalent Sn in r²SCAN is often half the real one."], "caution": "Some of these results are doubtful; see the notes after them.", "values": {"conductivity_W_per_m_K": 3.4, "conductivity_by_axis_W_per_m_K": {"a": 3.9, "b": 3.2, "c": 3.0}, "isotopically_pure_conductivity_W_per_m_K": 3.4, "conductivity_in_100_nm_grains_W_per_m_K": 2.8, "conductivity_by_axis_within_one_100_nm_grain_W_per_m_K": {"a": 3.6, "b": 2.4, "c": 2.5}, "frequency_below_which_heat_is_carried_in_100_nm_grains_cm-1": {"50%": 93, "90%": 321}, "percent_of_heat_by_the_lowest_three_branches_in_100_nm_grains": 43, "lattice_thermal_diffusivity_mm2_per_s": 1.1, "isochoric_heat_capacity_MJ_per_m3_K": 3.1, "heat_carriers": {"median_free_path_nm": 9.8, "median_speed_km_per_s": 3.0, "median_lifetime_ps": 2.8, "percent_of_heat_capacity_that_carries_half_the_heat": 1.1}, "frequency_below_which_heat_is_carried_cm-1": {"50%": 74, "90%": 274}, "percent_of_heat_by_frequency_cm-1": {"0 to 50": 32, "50 to 100": 30, "100 to 150": 13, "150 to 200": 10, "200 to 250": 4, "250 to 300": 2, "300 to 350": 2, "350 to 400": 2, "over 400": 4}, "percent_of_heat_by_branch": {"1": 14, "2": 23, "3": 14, "4": 9, "5": 7, "6": 1, "7 to 42": 31}, "modes_that_carry_the_most_heat": [{"branch": 3, "at": "q = (0, 1/5, 0)", "equivalent_wavevectors": 2, "frequency_cm-1": 41, "speed_km_per_s": 6.4, "lifetime_ps": 33, "percent_of_heat": 5.8}, {"branch": 4, "at": "q = (0, 1/5, 1/5)", "equivalent_wavevectors": 4, "frequency_cm-1": 57, "speed_km_per_s": 6.2, "lifetime_ps": 10, "percent_of_heat": 3.0}, {"branch": 3, "at": "q = (0, 0, 1/5)", "equivalent_wavevectors": 2, "frequency_cm-1": 39, "speed_km_per_s": 6.1, "lifetime_ps": 18, "percent_of_heat": 2.9}, {"branch": 2, "at": "q = (1/13, 1/5, 0)", "equivalent_wavevectors": 4, "frequency_cm-1": 39, "speed_km_per_s": 3.8, "lifetime_ps": 19, "percent_of_heat": 2.4}, {"branch": 2, "at": "q = (1/13, 1/5, 1/5)", "equivalent_wavevectors": 8, "frequency_cm-1": 47, "speed_km_per_s": 3.7, "lifetime_ps": 12, "percent_of_heat": 2.4}, {"branch": 2, "at": "q = (0, 1/5, 1/5)", "equivalent_wavevectors": 4, "frequency_cm-1": 29, "speed_km_per_s": 3.1, "lifetime_ps": 32, "percent_of_heat": 2.4}, {"branch": 2, "at": "q = (1/13, 0, 1/5)", "equivalent_wavevectors": 4, "frequency_cm-1": 37, "speed_km_per_s": 3.8, "lifetime_ps": 13, "percent_of_heat": 1.6}, {"branch": 2, "at": "q = (0, 1/5, 0)", "equivalent_wavevectors": 2, "frequency_cm-1": 22, "speed_km_per_s": 3.5, "lifetime_ps": 31, "percent_of_heat": 1.6}], "heat_capacity_weighted_anharmonic_linewidth_percent_of_frequency": 5.6, "cubic_forces_at_classical_thermal_displacements_percent_of_harmonic": 23, "four_phonon_percent_of_heat_carrying_phonons_scattering": 21, "tunnelling_percent_of_conductivity": 18}, "structure": {"cell": {"a": 3.201, "b": 10.573, "c": 10.459}, "sites": [["Ca", "4c", 0, 0.1118, 0.25], ["In", "8f", 0, 0.3659, 0.0725], ["O", "4a", 0, 0, 0], ["O", "4c", 0, 0.4568, 0.25], ["O", "8f", 0, 0.2727, 0.6125]], "relaxed_in": "r²SCAN", "starting_structure": "a guess, made by putting other elements into another crystal's structure, and relaxing or resizing it with learned potentials"}, "ground_state": {"method": "r²SCAN", "program": "dft", "energy_above_hull_meV_per_atom": 14, "magnetic_order": "none"}, "notes_on_the_results": {"notes": ["The conductivity would be 31% higher without four-phonon scattering, and 1% lower in the relaxation-time approximation.", "Our own correction for the longest sound waves, which phono3py's mesh samples poorly, gives 10% of the conductivity.", "The grains' walls are taken to scatter every phonon. The conductivity in grains includes 0.61 W/(m K) of tunnelling, which was calculated again with the walls' scattering added to the modes' widths. The values by axis within one grain include tunnelling.", "Tunnelling isn't calculated again for the mean values without four-phonon scattering and with one isotope of each element, but is held at 0.60 W/(m K).", "By the fitted force constants, the lowest optical mode at Γ is 54 cm⁻¹, moving the atoms mostly along a, with 88% of its kinetic energy on In and 12% on O; and the lowest mode of the waves that double the cell, at q = (0, 0, 1/2), is 39 cm⁻¹, moving the atoms mostly along a, with 78% of its kinetic energy on In and 16% on O. Under 40 cm⁻¹ the fit can be off by tens of cm⁻¹, and can hide a weak instability. A mode can be low because its atoms are heavy, so these shares needn't show which atom is held most loosely.", "At 600 K its phonons are strongly damped. Heat then also shifts their frequencies, which is left out, and can change the value by a third or more.", "A separate calculation of its harmonic spectrum, by frozen waves, found no imaginary mode at its own wavevectors.", "The remaining notes are on the crystal's structure and ground state.", "The crystal lies 14 meV per atom above another structure of this formula, one built by analogy with a form of SrIn₂O₄, in space group Pnma."]}, "run_times": {"this_property": ["Drawing of randomly displaced supercells: 2 s on 4 vCPUs (Intel Xeon).", "r²SCAN single point, 64 runs: from 13 s (70 atoms, 2 k-points) to 37 s (70 atoms, 4 k-points) on 4 vCPUs (AMD EPYC), summing to 26 min.", "r²SCAN single point, 40 runs: from 9 s (56 atoms, 2×2×2 k-mesh) to 20 s (70 atoms, 12 k-points) on 16 vCPUs (AMD EPYC), summing to 8.6 min.", "r²SCAN DFPT permittivity and Born charges with their ground state (14 atoms, 80 k-points, further k-points of its own for the field's response): 37 s on 16 vCPUs (AMD EPYC).", "phono3py and FourPhonon, phonon Boltzmann transport with three-phonon scattering and randomly sampled four-phonon processes, after a fit of force constants to given forces (14 atoms, 650 three-phonon q-points): 5.7 min on 16 vCPUs (AMD EPYC).", "Together these used 5.7 vCPU-hours."]}}